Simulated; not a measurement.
{"series": "on Si(100)-(2×1), with one OH and one H on each dimer, and every OH on the same side of the row: MgCp₂ loses one Cp after another, the first as it arrives from the gas", "what_changes": "the number of ligands already lost", "about": "These values are gathered from the members' own records, and the series may have further members that aren't given here. A pair of members is compared in the methods that have both. The methods disagree on it if two put it in opposite orders, each by more than any stated margin, and it's otherwise too close to tell if one is within that margin. Signs are counted likewise. A percentage is null where the mean size is within the margin. Agreement between methods doesn't show that they're right.", "quantities": [{"quantity": "the barrier from the lowest earlier minimum on the surface to the saddle, in eV", "methods_and_checks": ["Plane-wave PAW DFT on slabs in VASP 6.6.1, with no zero-point terms. A learned potential proposed the structures, r²SCAN+rVV10 converged them, and any other method is a single point on those. This sort of step missed our check against measurements. Against 4 measured apparent activation energies, of silanes with silica's OH and of water with Al–CH₃, with zero-point terms added, r²SCAN+rVV10 was off by 0.27 eV on average (31% of their mean size), and too low in 2. On the same structures the error was 0.26 eV (30%) in HSE06-D3(BJ), 0.28 eV (33%) in rev-vdW-DF2, 0.48 eV (56%) in RPBE. Of 5 differences over 0.3 eV between those cases, r²SCAN+rVV10 had the right sign in 3, and was off by 0.45 eV (55%) on average. One reference was measured in supercritical CO₂, and one is our slope through two measured rates. No barrier of a metal precursor, or on a nitride, was checked. As a rough test of energies, one molecule's ligand exchanges in r²SCAN+rVV10 released this share of a whole cycle's measured heat, which includes the film's condensation: 72% for Al₂O₃. These checks, and any counts of repeated searches, are from calculations in our DFT code, another code. On our DFT code's structures for 81 cases, VASP's barriers and energies differed from that code's by a mean 0.016 eV in r²SCAN+rVV10 (1.4% of their mean size), by 0.009 eV or less in HSE06-D3(BJ) and RPBE (under 1%), and by 0.031 eV in rev-vdW-DF2 (3%). In the 38 quickest of 64 cases that were repeated whole, r²SCAN+rVV10's values differed by a median 0.013 eV (1%). But three of those searches ended with another path or site, and had values up to fourfold, or 1.5 eV, apart. RPBE has no dispersion term, so can put a state that dispersion binds, as it does a large adsorbed molecule, far too high. The methods' agreement is therefore also counted without it. A value “on a cluster” is a hybrid's on the slab, corrected to the named method on a cluster that is cut from it, and so isn't independent of that hybrid's."], "members": [{"member": "0", "note": "Its own record lists a doubt. Its path starts with a bond already parted, so its barrier may be only a later part's.", "r²SCAN+rVV10": 0.24, "HSE06-D3(BJ)": 0.32, "rev-vdW-DF2": 0.21, "RPBE": 0.21, "ωB97M-V on a cluster": 0.37}, {"member": "1", "r²SCAN+rVV10": 0.77, "HSE06-D3(BJ)": 0.84, "rev-vdW-DF2": 0.67, "RPBE": 0.71, "ωB97M-V on a cluster": 0.97}], "agreement": {"margin": 0.03, "all methods but RPBE and ωB97M-V on a cluster": {"on_each_member's_sign": {"agree": 2, "disagree": 0}, "on_each_pair's_order": {"agree": 1, "disagree": 0}}, "all methods": {"on_each_member's_sign": {"agree": 2, "disagree": 0}, "on_each_pair's_order": {"agree": 1, "disagree": 0}}, "HSE06-D3(BJ) against r²SCAN+rVV10": {"on_each_member's_sign": {"agree": 2, "disagree": 0}, "on_each_pair's_order": {"agree": 1, "disagree": 0}, "mean_difference": 0.075, "mean_absolute_difference_as_percent_of_the_mean_size": 14.9, "mean_absolute_difference_in_changes_between_members_as_percent_of_their_mean_size": 1.9}, "rev-vdW-DF2 against r²SCAN+rVV10": {"on_each_member's_sign": {"agree": 2, "disagree": 0}, "on_each_pair's_order": {"agree": 1, "disagree": 0}, "mean_difference": -0.065, "mean_absolute_difference_as_percent_of_the_mean_size": 12.9, "mean_absolute_difference_in_changes_between_members_as_percent_of_their_mean_size": 13.2}, "RPBE against r²SCAN+rVV10": {"on_each_member's_sign": {"agree": 2, "disagree": 0}, "on_each_pair's_order": {"agree": 1, "disagree": 0}, "mean_difference": -0.045, "mean_absolute_difference_as_percent_of_the_mean_size": 8.9, "mean_absolute_difference_in_changes_between_members_as_percent_of_their_mean_size": 5.7}, "ωB97M-V on a cluster against r²SCAN+rVV10": {"on_each_member's_sign": {"agree": 2, "disagree": 0}, "on_each_pair's_order": {"agree": 1, "disagree": 0}, "mean_difference": 0.165, "mean_absolute_difference_as_percent_of_the_mean_size": 32.7, "mean_absolute_difference_in_changes_between_members_as_percent_of_their_mean_size": 13.2}}}, {"quantity": "the largest rise on the whole way from the reactants to the products, any desorption included, in eV", "methods_and_checks": ["Plane-wave PAW DFT on slabs in VASP 6.6.1, with no zero-point terms. A learned potential proposed the structures, r²SCAN+rVV10 converged them, and any other method is a single point on those. This sort of step missed our check against measurements. Against 4 measured apparent activation energies, of silanes with silica's OH and of water with Al–CH₃, with zero-point terms added, r²SCAN+rVV10 was off by 0.27 eV on average (31% of their mean size), and too low in 2. On the same structures the error was 0.26 eV (30%) in HSE06-D3(BJ), 0.28 eV (33%) in rev-vdW-DF2, 0.48 eV (56%) in RPBE. Of 5 differences over 0.3 eV between those cases, r²SCAN+rVV10 had the right sign in 3, and was off by 0.45 eV (55%) on average. One reference was measured in supercritical CO₂, and one is our slope through two measured rates. No barrier of a metal precursor, or on a nitride, was checked. As a rough test of energies, one molecule's ligand exchanges in r²SCAN+rVV10 released this share of a whole cycle's measured heat, which includes the film's condensation: 72% for Al₂O₃. These checks, and any counts of repeated searches, are from calculations in our DFT code, another code. On our DFT code's structures for 81 cases, VASP's barriers and energies differed from that code's by a mean 0.016 eV in r²SCAN+rVV10 (1.4% of their mean size), by 0.009 eV or less in HSE06-D3(BJ) and RPBE (under 1%), and by 0.031 eV in rev-vdW-DF2 (3%). In the 38 quickest of 64 cases that were repeated whole, r²SCAN+rVV10's values differed by a median 0.013 eV (1%). But three of those searches ended with another path or site, and had values up to fourfold, or 1.5 eV, apart. RPBE has no dispersion term, so can put a state that dispersion binds, as it does a large adsorbed molecule, far too high. The methods' agreement is therefore also counted without it. A value “on a cluster” is a hybrid's on the slab, corrected to the named method on a cluster that is cut from it, and so isn't independent of that hybrid's."], "members": [{"member": "0", "note": "Its own record lists a doubt. Its path starts with a bond already parted, so its barrier may be only a later part's.", "r²SCAN+rVV10": 0.24, "HSE06-D3(BJ)": 0.32, "rev-vdW-DF2": 0.21, "RPBE": 0.89, "ωB97M-V on a cluster": 0.37}, {"member": "1", "r²SCAN+rVV10": 1.79, "HSE06-D3(BJ)": 1.77, "rev-vdW-DF2": 1.61, "RPBE": 1.12, "ωB97M-V on a cluster": 1.76}], "agreement": {"margin": 0.03, "all methods but RPBE and ωB97M-V on a cluster": {"on_each_member's_sign": {"agree": 2, "disagree": 0}, "on_each_pair's_order": {"agree": 1, "disagree": 0}}, "all methods": {"on_each_member's_sign": {"agree": 2, "disagree": 0}, "on_each_pair's_order": {"agree": 1, "disagree": 0}}, "HSE06-D3(BJ) against r²SCAN+rVV10": {"on_each_member's_sign": {"agree": 2, "disagree": 0}, "on_each_pair's_order": {"agree": 1, "disagree": 0}, "mean_difference": 0.03, "mean_absolute_difference_as_percent_of_the_mean_size": 4.9, "mean_absolute_difference_in_changes_between_members_as_percent_of_their_mean_size": 6.5}, "rev-vdW-DF2 against r²SCAN+rVV10": {"on_each_member's_sign": {"agree": 2, "disagree": 0}, "on_each_pair's_order": {"agree": 1, "disagree": 0}, "mean_difference": -0.105, "mean_absolute_difference_as_percent_of_the_mean_size": 10.3, "mean_absolute_difference_in_changes_between_members_as_percent_of_their_mean_size": 9.7}, "RPBE against r²SCAN+rVV10": {"on_each_member's_sign": {"agree": 2, "disagree": 0}, "on_each_pair's_order": {"agree": 1, "disagree": 0}, "mean_difference": -0.01, "mean_absolute_difference_as_percent_of_the_mean_size": 65.0, "mean_absolute_difference_in_changes_between_members_as_percent_of_their_mean_size": 85.2}, "ωB97M-V on a cluster against r²SCAN+rVV10": {"on_each_member's_sign": {"agree": 2, "disagree": 0}, "on_each_pair's_order": {"agree": 1, "disagree": 0}, "mean_difference": 0.05, "mean_absolute_difference_as_percent_of_the_mean_size": 7.9, "mean_absolute_difference_in_changes_between_members_as_percent_of_their_mean_size": 10.3}}}, {"quantity": "the reaction energy, in eV", "methods_and_checks": ["Plane-wave PAW DFT on slabs in VASP 6.6.1, with no zero-point terms. A learned potential proposed the structures, r²SCAN+rVV10 converged them, and any other method is a single point on those. This sort of step missed our check against measurements. Against 4 measured apparent activation energies, of silanes with silica's OH and of water with Al–CH₃, with zero-point terms added, r²SCAN+rVV10 was off by 0.27 eV on average (31% of their mean size), and too low in 2. On the same structures the error was 0.26 eV (30%) in HSE06-D3(BJ), 0.28 eV (33%) in rev-vdW-DF2, 0.48 eV (56%) in RPBE. Of 5 differences over 0.3 eV between those cases, r²SCAN+rVV10 had the right sign in 3, and was off by 0.45 eV (55%) on average. One reference was measured in supercritical CO₂, and one is our slope through two measured rates. No barrier of a metal precursor, or on a nitride, was checked. As a rough test of energies, one molecule's ligand exchanges in r²SCAN+rVV10 released this share of a whole cycle's measured heat, which includes the film's condensation: 72% for Al₂O₃. These checks, and any counts of repeated searches, are from calculations in our DFT code, another code. On our DFT code's structures for 81 cases, VASP's barriers and energies differed from that code's by a mean 0.016 eV in r²SCAN+rVV10 (1.4% of their mean size), by 0.009 eV or less in HSE06-D3(BJ) and RPBE (under 1%), and by 0.031 eV in rev-vdW-DF2 (3%). In the 38 quickest of 64 cases that were repeated whole, r²SCAN+rVV10's values differed by a median 0.013 eV (1%). But three of those searches ended with another path or site, and had values up to fourfold, or 1.5 eV, apart. RPBE has no dispersion term, so can put a state that dispersion binds, as it does a large adsorbed molecule, far too high. The methods' agreement is therefore also counted without it. A value “on a cluster” is a hybrid's on the slab, corrected to the named method on a cluster that is cut from it, and so isn't independent of that hybrid's."], "members": [{"member": "0", "note": "Its own record lists a doubt. Its path starts with a bond already parted, so its barrier may be only a later part's.", "r²SCAN+rVV10": -0.79, "HSE06-D3(BJ)": -0.85, "rev-vdW-DF2": -0.87, "RPBE": -0.54, "ωB97M-V on a cluster": -0.93}, {"member": "1", "r²SCAN+rVV10": 1.79, "HSE06-D3(BJ)": 1.77, "rev-vdW-DF2": 1.61, "RPBE": 1.12, "ωB97M-V on a cluster": 1.76}], "agreement": {"margin": 0.03, "all methods but RPBE and ωB97M-V on a cluster": {"on_each_member's_sign": {"agree": 2, "disagree": 0}, "on_each_pair's_order": {"agree": 1, "disagree": 0}}, "all methods": {"on_each_member's_sign": {"agree": 2, "disagree": 0}, "on_each_pair's_order": {"agree": 1, "disagree": 0}}, "HSE06-D3(BJ) against r²SCAN+rVV10": {"on_each_member's_sign": {"agree": 2, "disagree": 0}, "on_each_pair's_order": {"agree": 1, "disagree": 0}, "mean_difference": -0.04, "mean_absolute_difference_as_percent_of_the_mean_size": 3.1, "mean_absolute_difference_in_changes_between_members_as_percent_of_their_mean_size": 1.6}, "rev-vdW-DF2 against r²SCAN+rVV10": {"on_each_member's_sign": {"agree": 2, "disagree": 0}, "on_each_pair's_order": {"agree": 1, "disagree": 0}, "mean_difference": -0.13, "mean_absolute_difference_as_percent_of_the_mean_size": 10.1, "mean_absolute_difference_in_changes_between_members_as_percent_of_their_mean_size": 3.9}, "RPBE against r²SCAN+rVV10": {"on_each_member's_sign": {"agree": 2, "disagree": 0}, "on_each_pair's_order": {"agree": 1, "disagree": 0}, "mean_difference": -0.21, "mean_absolute_difference_as_percent_of_the_mean_size": 35.7, "mean_absolute_difference_in_changes_between_members_as_percent_of_their_mean_size": 35.7}, "ωB97M-V on a cluster against r²SCAN+rVV10": {"on_each_member's_sign": {"agree": 2, "disagree": 0}, "on_each_pair's_order": {"agree": 1, "disagree": 0}, "mean_difference": -0.085, "mean_absolute_difference_as_percent_of_the_mean_size": 6.6, "mean_absolute_difference_in_changes_between_members_as_percent_of_their_mean_size": 4.3}}}]}